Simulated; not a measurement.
{"fragment": "O", "formula": "O", "covered_by": "N*, 11 in the cell, or 9.9 a nm²", "face": "CoSi₂(111)", "about": "Part of a network of reactions for the thermal atomic layer deposition of CoSi2 on itself. The slab was cut from the crystal at rev-vdW-DF2's lattice (a = 5.349 Å), and is 10.7 Å thick, with its lowest 50% of atoms held and Si outermost. In rev-vdW-DF2 it had the lowest surface energy of 18 endings of 9 low-index faces that aren't polar, each in its smallest cell, at chemical potentials midway between those of the film's equilibria with its two neighbouring solids. In rev-vdW-DF2's tests of this slab with Cl, CO and an adatom, a finer k-mesh than the energies' moved an energy of adsorption by up to 0.02 eV (1.6%), a wider cell (where the site was the same) by 0.01 eV (1.2%), and more held layers by 0.09 eV (7.5%), where the percentages are of those energies' mean size.", "method": "Plane-wave PAW DFT in our DFT code. rev-vdW-DF2 made the structures and vibrations, from starts that learned potentials proposed, and r²SCAN+rVV10, optB88-vdW and RPBE are single points on those structures. optB88-vdW is close kin to rev-vdW-DF2, so their agreement shows little. RPBE has no dispersion, so it binds large fragments too weakly, to the slab and to each other. A star marks what is adsorbed. Energies are electronic, with no zero-point energy unless they say so. PET-MAD ran with D3 dispersion. The slab is Co36Si72, with its lowest 54 atoms held, in a cell of 1.12 nm² by 25 Å, with a dipole correction. Its k-mesh is 2×2 shifted for structures and 3×3 shifted for energies, which are extrapolated from a Gaussian smearing of 0.2 eV. Each energy had a search for lower electronic states. rev-vdW-DF2's also tested for a magnet, and the other methods have spin only where it found one. In a bond or a structure the slab's atoms are marked (s) and the layer's (l), and z is from the slab's highest atom under the layer alone. Atoms count as bonded within 1.22 times the sum of their covalent radii plus 0.1 Å, and hollows of different stacking aren't told apart. Wavenumbers are with the slab held still, so by the reduced mass the stretch of a bond to one of its atoms is too low, by up to about half where that atom is much the lighter. The layer is held still too, so the stretch of a heavy atom's bond to one of its light atoms can be several times too low. The layer's copies are spectators, and whatever the equation names is added to them. Every structure has that same count, which stay whole on the slab but are arranged anew, and its energy is taken against the layer alone, as its own search arranged it, which needn't be the lowest way. What is added can squeeze the spectators into the rest of a small cell, which can cost more than on a wide face at this coverage. Only a metal atom that is added, bare or in a complex, may bond to spectators, and not if one of its ligands is their like. Any other bond to one counts as another species, and so as another step. Whether such a layer would form, or last at a process's temperature, isn't tested here.", "the_layer_alone_in_rev-vdW-DF2": {"copies_by_their_bonds": {"N to 1 Co and 2 Si": 6, "N to 1 Co and 3 Si": 3, "N to 2 Co and 2 Si": 1, "N to 3 Si": 1}, "copies_under_a_slab_atom": 2, "it_rebuilds_the_face": "It moves atoms of the slab by up to about 1.6 Å."}, "known_errors": ["Against 9 binding energies of H, O and small molecules on Ru, Rh and Ir, derived from measurements, the mean absolute error was 0.33 eV (29% of the mean size) in rev-vdW-DF2, 0.49 (43%) in r²SCAN+rVV10, 0.33 (29%) in optB88-vdW and 0.29 (25%) in RPBE. In rev-vdW-DF2, all of them were too strong. RPBE's error is mostly that of NH₃ and two alkanes, which it binds too weakly or not at all. In rev-vdW-DF2, 7 differences between them of over 0.2 eV (0.61 on average) were 25% off, and 100% had the right sign. So rev-vdW-DF2 missed our pass mark (0.2 eV and 25%, with differences under 50% off and 85% right in sign). Trends between faces are barely tested. No measured case had a halogen, a precursor or a large ligand, or was on Mo or a compound.", "That check is of clean faces. Among spectators only two values were checked, water's binding among O on Ru and CO's barrier to burning among O on Rh (with 0.44 of a layer, against the measured 0.5), and the mean absolute error was 0.18 eV (20% of the mean size) in rev-vdW-DF2, 0.33 (37%) in r²SCAN+rVV10, 0.18 (21%) in optB88-vdW and 0.27 (30%) in RPBE. These are too few for a pass.", "A lower arrangement may exist. A fragment that is no step's reactant has seldom had such a start.", "Of 161 random states and tops on covered faces, a search twice as long from another seed found one lower by over 0.1 eV for 29 (18%), by 1.12 eV at most, and only a higher one for 25. It found one for 1 of the 2 that had none.", "In 14 random cases with no spin in the narrower cells, VASP's r²SCAN+rVV10 gave the saddles' heights over their two ends within 0.008 eV of this program's on average (1.0% of their mean size), and 0.04 eV at worst."], "search": "The learned potential PET-MAD relaxed 121 starts, and then 96 changes to the lowest. Some were set aside, as one of the slab's atoms left its site (21 starts); two spectators came within bonding distance (5 starts); it bonded to a spectator (5 starts). Another learned potential relaxed the lowest again. DFT relaxed 5 of the proposed structures.", "reaction": "H2O(g) → O* + H2(g)", "its_energy_eV": {"covered": {"rev-vdW-DF2": -1.16, "r²SCAN+rVV10": -1.51, "optB88-vdW": -1.27, "RPBE": -0.97, "range": "0.54 eV, 44% of their mean size (0.35 eV without RPBE)", "signs": "agree"}, "clean": {"rev-vdW-DF2": -0.13, "r²SCAN+rVV10": -0.13, "optB88-vdW": -0.24, "RPBE": 0.19}}, "rise_from_the_clean_face_eV": {"rev-vdW-DF2": -1.04, "r²SCAN+rVV10": -1.38, "optB88-vdW": -1.03, "RPBE": -1.16, "range": "0.35 eV, 30% of their mean size (0.35 eV without RPBE)", "signs": "agree"}, "in_rev-vdW-DF2": {"bonded": "O to 1 Co and 2 Si", "bonded_on_the_clean_face": "O to 1 Co and 1 Si", "bonds_to_the_slab_Å": {"O1–Si(s)": [1.65, 1.8], "O1–Co(s)": [2.07]}, "bader_charge_e": -1.57, "work_function_eV": {"the_layer_alone": 5.03, "with_it": 5.11}, "moment_of_the_cell_μB": {"the_layer_alone": 0.5, "with_it": 0.41}, "wavenumbers_cm-1": "344 444 684", "to_the_nearest_spectators_Å": ["O1–N(l) 2.60", "O1–N(l) 2.82", "O1–N(l) 2.91"], "structure_Å": "O1 0.00 0.00 -0.67; Si(s) 0.60 -0.95 -2.07; Co(s) 0.82 1.35 -2.01; Si(s) -1.59 -0.33 -0.40; N(l) 1.03 -2.35 -1.09; N(l) -1.73 -1.98 0.36; N(l) -2.65 0.85 0.17"}, "doubts": ["Some of these results are doubtful; see the notes after them."], "notes_on_the_results": {"doubts": ["O*, with the layer, moves an atom of the slab by about 1.71 Å, so it doesn't simply lie on the face as that was cut.", "In rev-vdW-DF2 1 of 5 starts of O* didn't stay as they were. The lowest of those moved an atom of the surface by 2.2 Å, 0.17 eV below the given state, which may be short-lived."]}, "run_times": ["a search for a fragment's layers with the learned potential PET-MAD (126 atoms): 3,873 s on 16 vCPUs (AMD EPYC).", "anneals by molecular dynamics, and relaxations with a learned potential, and not DFT (119 atoms): 107 s on one shared H100.", "relaxations with a learned potential, and not DFT, 2 runs (119 to 120 atoms): 2 s each on one shared H100.", "rev-vdW-DF2 relaxation of a slab in our DFT code, 10 runs (119 to 120 atoms): 85 to 310 s each on 16 vCPUs (AMD EPYC, Intel Xeon).", "rev-vdW-DF2 single point on a slab in our DFT code, with a search for lower electronic states, 3 runs (119 to 120 atoms): 58 to 705 s each on 16 vCPUs (AMD EPYC, Intel Xeon).", "a search for a fragment's poses with the learned potential PET-MAD (109 atoms): 141 s on 16 vCPUs (AMD EPYC).", "a search for a fragment's poses among spectators with the learned potential PET-MAD (120 atoms): 1,611 s on 16 vCPUs (AMD EPYC).", "r²SCAN+rVV10 single point on a slab in our DFT code, with a search for lower electronic states, 2 runs (119 to 120 atoms): 685 to 945 s each on 32 vCPUs (AMD EPYC).", "optB88-vdW single point on a slab in our DFT code, with a search for lower electronic states, 2 runs (119 to 120 atoms): 213 to 289 s each on 32 vCPUs (AMD EPYC, Intel Xeon).", "RPBE single point on a slab in our DFT code, with a search for lower electronic states, 2 runs (119 to 120 atoms): 297 to 1,315 s each on 32 vCPUs (AMD EPYC, Intel Xeon).", "rev-vdW-DF2 force constants of an adsorbate by finite differences in our DFT code (120 atoms): 104 s on 16 vCPUs (AMD EPYC)."]}